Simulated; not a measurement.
{"formula": "Rb2CaCe2Se6", "space_group": "C2/m", "property": "orbital make-up of the electronic states", "method": {"name": "r²SCAN+rVV10, with Löwdin's projections of the states", "program": "our DFT code", "known_error": "In our tests on 61 crystals, our DFT code and VASP agreed within 0.05 eV on a centre and 1 point on a share nine times in ten, but another choice of orbitals often changes a share by 10 to 60% of itself, and typically moves a centre by 0.1 eV, or by 0.3 for an early metal's d and 0.7 for a metal's p."}, "notes": ["Our DFT code projects the states on free atoms' orbitals, made orthogonal by Löwdin's method, and our own script averages over energy, so counts and shares are approximate.", "A shell's centre is the mean energy of the middle 80% of its filled states, over all its element's atoms, and its marks are the means around their 10% and 90% points. Its count includes its share of the bonds, so a formally empty shell has one too.", "Energies are from the valence-band top, and states are counted down to −12 eV, or −17 for Rb 4p, Ce 5d and Se 4p. A shell may have gaps between its marks, so its centre is a mean and needn't be a level. Weight in a distant band can pull a mark far out, and the centre too.", "The shares of the highest filled and the lowest empty state are means over any states that are degenerate with them. Those within 0.3 eV can differ, since a flatter band nearby can outweigh that state.", "The rest of the states lies in shells that aren't named, such as most elements' outer s, or in no orbital, as between the atoms. Most metals' empty p shells aren't projected on, so their neighbours' counts and shares take in part of that weight.", "The empty d shell of Ca is projected on for the shares, and not for the counts.", "The d shells of Ca and Ce are wide enough to take in part of the neighbours' states, so their weight in the filled states can be too high.", "These states are calculated without spin–orbit coupling, which would split Ce 4f, Rb 4p and Se 4p.", "The remaining notes are on the crystal's structure and ground state.", "r²SCAN leaves the 4f electron of trivalent Ce at the Fermi level, which can make an insulator a metal. A partly filled 4f shell has several states in r²SCAN, and a calculation can end in one that is up to 0.1 eV per atom above the lowest.", "The gap in r²SCAN+rVV10 is typically 20 to 30% too narrow, by our tests."], "caution": "The crystal's structure or ground state is in some doubt; see the notes after the results.", "structure": {"cell": {"a": 7.318, "b": 12.731, "c": 8.314, "beta": 106.41}, "sites": [["Rb", "4g", 0, 0.1622, 0], ["Ca", "2c", 0, 0, 0.5], ["Ce", "4h", 0, 0.3341, 0.5], ["Se", "4i", 0.2828, 0, 0.3052], ["Se", "8j", 0.2343, 0.1735, 0.6938]], "relaxed_in": "r²SCAN+rVV10", "starting_structure": "a calculated one from the Alexandria database"}, "values": {"filled_shells": {"Rb 4p": {"electrons_per_atom": 6.0, "centre_eV": -10.03, "lower_mark_eV": -10.4, "upper_mark_eV": -9.9}, "Ce 5d": {"electrons_per_atom": 2.1, "centre_eV": null, "lower_mark_eV": null, "upper_mark_eV": -0.8}, "Ce 4f": {"electrons_per_atom": 1.0, "centre_eV": -0.39, "lower_mark_eV": -1.1, "upper_mark_eV": -0.1}, "Se 4p": {"electrons_per_atom": 4.7, "centre_eV": -1.02, "lower_mark_eV": -2.0, "upper_mark_eV": -0.2}}, "shares_within_0.3_eV_of_the_valence_band_top_percent": {"Se 4p": 78, "Ce 4f": 18, "Ca 3d": 1, "Ce 5d": 1, "the rest": 2}, "shares_within_0.3_eV_of_the_conduction_band_bottom_percent": {"Ce 4f": 97, "Se 4p": 2, "Ce 5d": 1}, "shares_of_the_highest_filled_state_percent": {"Se 4p": 85, "Ce 4f": 12, "the rest": 2}, "shares_of_the_lowest_empty_state_percent": {"Ce 4f": 100}}, "ground_state": {"method": "r²SCAN+rVV10", "program": "our DFT code", "energy_above_hull_meV_per_atom": 54, "magnetic_order": "none"}, "notes_on_the_results": {"notes": ["Part of Ce 5d lies far down, among the s bands, which pull its lower mark down to −10.7 eV, and can pull its centre too, which comes out at −2.41 eV, so neither is given as a value.", "The highest energy at which Rb 4p holds most of the states is −9.76 eV, and the next band begins 7.25 eV above that.", "The remaining notes are on the crystal's structure and ground state.", "Its Ce comes out tetravalent, with no moment, which is doubtful in a compound without N, O, F or Cl: in our tests Ce was trivalent in all 30 such compounds that had a gap and a measured structure, though most of their formulas ask for that. So the real crystal, if it exists, may have moments on Ce, and then a narrower gap or none, whatever the method's usual error."]}, "run_times": {"this_property": ["Our DFT code, r²SCAN+rVV10 single point with density of states, 2 runs (11 atoms, 4×4×4 k-mesh, 567-point k-mesh for the density of states): 32 to 77 s each on 16 vCPUs.", "Of these, the runs added for the analysis of the shells (methods run: r²SCAN+rVV10) used 21 vCPU-minutes.", "Of these, the runs added for the analysis of the band edges (methods run: r²SCAN+rVV10) used 8.5 vCPU-minutes.", "A calculation may also rest on runs that weren't added for it."]}}